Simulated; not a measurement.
{"formula": "Gd3NbO7", "space_group": "Pnma", "property": "relaxed structure and formation energy", "method": {"name": "r²SCAN", "program": "dft", "known_error": "On oxides and halides in our tests, it missed measured formation enthalpies by 0.07 eV per atom and volumes by 1% on average. Its competing phases and elements may have used any of our builds. Put on one zero, their energies agreed within 0.13 meV per atom in nine of ten, but about one magnetic run in fifty ended in another state."}, "notes": ["A learned potential took the relaxation's first steps, and DFT finished it. No distortion of lower symmetry was looked for, except any that an order of spins or orbitals brings, so the crystal may be unstable against one.", "The hull is built from a list of measured and predicted phases of these elements, in the same method. Most of those were relaxed by a learned potential and then loosely by DFT, which in a few left the potential's cell as it was.", "In our tests the cohesive energies of 22 transition metals missed by 0.4 eV per atom on average, and a compound carries its elements' errors in proportion.", "A label such as Gd1 counts that element's sites, in the structure's order.", "The formation energy is relative to ferromagnetic hcp Gd, bcc Nb and O₂ molecules.", "In a wide-gap oxide of Ti, V, Nb, Ta, Mo or W, the gap in r²SCAN is typically 0 to 15% below the measured edge of absorption, by our tests.", "r²SCAN can choose the wrong magnetic order, or give one to a crystal that really has none."], "caution": "Some of these results are doubtful; see the notes after them.", "values": {"formation_energy_eV_per_atom": -3.555, "energy_above_hull_meV_per_atom": 6, "cohesive_energy_eV_per_atom": 7.04, "band_gap_eV": 3.24, "gap_is_direct": true, "least_direct_gap_eV": 3.24, "density_g_per_cm3": 7.46, "volume_Å3_per_atom": 13.69, "magnetic_order": "antiferromagnetic", "kind_of_order_is_decided_in_this_method": false, "net_moment_μB_per_formula_unit": 0.0, "dimensions_of_bonding": 3, "is_polar": false, "nearest_neighbours_Å": {"Nb–O": 1.92, "Gd–O": 2.27}, "neighbours": {"Gd1": "8 O (6 at 2.34 to 2.39 and 2 at 3.28 Å) [1 more O at 3.44 Å]", "Gd2": "7 O at 2.27 to 2.61 Å [distorted GdO₇ pentagonal bipyramid; 1 more O at 3.32 Å]", "Nb": "6 O at 1.92 to 2.05 Å [NbO₆ octahedron, angles 80 to 100°]", "O1": "2 Nb at 1.93 and 2.02 Å (142° apart) and 2 Gd at 2.61 Å", "O2": "1 Nb at 2.05 Å and 3 Gd (2 at 2.34 and 1 at 2.41 Å)", "O3": "1 Nb at 1.92 Å and 4 Gd (2 at 2.34 to 2.43 and 2 at 3.28 to 3.32 Å)", "O4": "4 Gd at 2.27 to 2.39 Å"}, "shortest_distances_of_other_pairs_Å": {"Gd–Nb": 3.43, "Gd–Gd": 3.63, "Nb–Nb": 3.74}, "lowest_mixture_of_other_formulas": [{"formula": "GdNbO4", "space_group": "C2/c", "share_of_atoms": 0.545, "formation_energy_eV_per_atom": -3.412, "structure_is_from": "the Materials Project"}, {"formula": "Gd2O3", "space_group": "Ia-3", "share_of_atoms": 0.455, "formation_energy_eV_per_atom": -3.722, "structure_is_from": "the Materials Project"}], "energy_above_that_mixture_meV_per_atom": -2}, "structure": {"cell": {"a": 7.479, "b": 10.679, "c": 7.543}, "sites": [["Gd", "4c", 0.0138, 0.25, 0.2066], ["Gd", "8d", 0.2495, 0.5227, 0.0399], ["Nb", "4c", 0.0037, 0.25, 0.7471], ["O", "4c", 0.2479, 0.25, 0.6652], ["O", "8d", 0.0376, 0.126, 0.9521], ["O", "8d", 0.0431, 0.6121, 0.4087], ["O", "8d", 0.2428, 0.6169, 0.7706]], "relaxed_in": "r²SCAN", "before_relaxation": {"source": "a calculated one from the Materials Project", "space_group": "Pnma", "cell": {"a": 7.581, "b": 10.768, "c": 7.568}, "sites": [["Gd", "4c", 0.0104, 0.25, 0.2086], ["Gd", "8d", 0.249, 0.5215, 0.0378], ["Nb", "4c", 0.0026, 0.25, 0.7434], ["O", "4c", 0.2486, 0.25, 0.6692], ["O", "8d", 0.035, 0.1249, 0.9522], ["O", "8d", 0.0408, 0.6141, 0.4189], ["O", "8d", 0.2466, 0.6171, 0.7702]]}}, "notes_on_the_results": {"notes": ["Through its 8 O, Gd1 shares edges with 10 Gd and 2 Nb. Through its 7 O, Gd2 shares edges with 6 Gd and 2 Nb, and corners with 3 Gd and 2 Nb. Through its 6 O, Nb shares edges with 6 Gd, and corners with 4 Gd and 2 Nb (Nb–O–Nb 142°).", "The crystal lies 6 meV per atom above another structure of this formula, one from the Materials Project in space group C222_1. That structure has a formation energy of −3.560 eV per atom and 13.8 Å³ per atom, and is listed with 22 atoms in its primitive cell. On its own mesh of k-points, that structure's gap is 3.2 eV in r²SCAN (a full calculation may find another magnetic order, and a gap that differs by about 1 eV). The Materials Project or the COD lists a sample in that space group.", "The magnetic order is undecided, since the lowest states are too close to rank with confidence.", "The gap depends on the order: in r²SCAN and on the same k-points, another state, with a net moment of 7.0 μB per formula unit, has a gap that is 0.12 eV narrower.", "The band gap is direct, at Γ."]}, "run_times": {"relaxation_and_ground_state": ["The learned potential PET-OMat, first guess at the structure, which DFT may not use (44 atoms): 9 s on 4 vCPUs (AMD EPYC).", "r²SCAN single point, 64 runs (spin-polarised): from 14 s (44 atoms, 18 k-points, light settings) to 51 s (44 atoms, 72 k-points) on 16 vCPUs (AMD EPYC), summing to 25 min.", "r²SCAN relaxation (44 atoms, 3×3×3 k-mesh, spin-polarised, 7 steps): 43 s on 16 vCPUs (AMD EPYC).", "r²SCAN single point with band energies, 2 runs (44 atoms, 72 k-points, spin-polarised): 73 s (bands at 11 k-points) and 91 s (bands at 56 k-points) on 16 vCPUs (AMD EPYC).", "Together these used 7.7 vCPU-hours."]}}